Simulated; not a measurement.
{"formula": "NaMnF3", "space_group": "Pnma", "property": "relaxed structure and ground state", "method": {"name": "rev-vdW-DF2", "program": "VASP 6.6.1", "in_general": "The crystal is relaxed with density functional theory in VASP, a plane-wave PAW code, using rev-vdW-DF2, a nonlocal van der Waals functional, with spin. DFT starts from a learned potential's guess (PET-MAD or PET-OMat) where that lies near the starting structure, and from the starting structure too where the guess goes far. A few collinear magnetic orders are tried wherever a moment survives, and the relaxation keeps the starting symmetry unless such an order lowers it. All this is at 0 K, for perfectly ordered crystals, without zero-point energy, spin–orbit coupling or a Hubbard U. VASP gives the energies, forces and stresses, and our own optimiser moves the atoms and the cell, with the stress corrected for the finite cutoff.", "caveats": ["This functional's exchange is a GGA's, which makes a magnetic insulator's gap far too narrow, or closes it. In our test rev-vdW-DF2 gave NiCl₂ 1.0 eV, where HSE06 gave 4.2."]}, "notes": ["This functional's exchange is a GGA's, which makes a magnetic insulator's gap far too narrow, or closes it. In our test rev-vdW-DF2 gave NiCl₂ 1.0 eV, where HSE06 gave 4.2."], "values": {"volume_Å3_per_atom": 12.76, "density_g_per_cm3": 3.51, "formation_energy_eV_per_atom": -2.606, "band_gap_eV": 2.24, "least_direct_gap_eV": 2.38, "magnetic_order": "antiferromagnetic", "net_spin_moment_μB_per_formula_unit": 0.0, "largest_atomic_spin_moment_μB": 4.13}, "structure": {"cell": {"a": 5.771, "b": 8.002, "c": 5.526}, "sites": [["Na", "4c", 0.0599, 0.25, 0.5175], ["Mn", "4a", 0, 0, 0], ["F", "4c", 0.4466, 0.25, 0.3795], ["F", "8d", 0.1966, 0.5635, 0.3082]], "relaxed_in": "rev-vdW-DF2", "starting_structure": "a measured one from the Crystallography Open Database", "before_relaxation": {"space_group": "Pnma", "cell": {"a": 5.747, "b": 8.004, "c": 5.548}, "sites": [["Na", "4c", 0.0532, 0.25, 0.4926], ["Mn", "4a", 0, 0, 0], ["F", "4c", 0.4466, 0.25, 0.3792], ["F", "8d", 0.1935, 0.5578, 0.3124]]}}, "measured": ["Measured at an unlisted temperature: a = 5.747 Å, b = 8.004 Å and c = 5.548 Å (Ricerca Scientifica 39, 21, 1969; COD 1527946). The relaxed volume is the same. In the measured cell, the relaxed fractional coordinates put every atom within 0.15 Å of its measured place."], "notes_on_the_results": {"notes": ["Relaxed NaMnF₃: space group Pnma, 20 atoms in the primitive cell, 12.76 Å³ per atom, 3.51 g/cm³", "Neighbours: Na has 8 F at 2.29 to 2.87 Å [1 more F at 3.40 Å]. Mn has 6 F (4 at 2.11 and 2 at 2.13 Å) [MnF₆ octahedron]. F1 has 2 Mn at 2.13 Å and 2 Na at 2.29 and 2.36 Å. F2 has 2 Mn at 2.11 Å and 3 Na (1 at 2.31, 1 at 2.60 and 1 at 2.87 Å). The shortest Na–Mn distance is 3.23 Å, Na–Na 3.86 Å and Mn–Mn 4.00 Å.", "Formation energy: −2.606 eV per atom, from bcc Na (space group Im-3m), antiferromagnetic γ-Mn (space group I4/mmm, not its usual form) and F₂ molecules.", "Magnetism: antiferromagnetic, with no net moment. Spins are opposed in all of the Mn–Mn pairs at 4.00 Å and in none at 5.53 Å. The spins form alternating (110) layers, 2.3 Å apart. The pairs that F bridges at over 140° are Mn–F–Mn at 4.00 Å (143°), all opposed. The moments within atomic spheres, whose radii are about 0.4 of each atom's shortest bond and so grow with it, are Mn ±4.13 μB.", "This is the lowest state found from 17 collinear starts. On the structure relaxed from parallel spins, rougher runs with fewer k-points give the states these energies in meV per Mn, by the share of Mn–Mn pairs that are opposed: this order (all at 4.01 Å, none at 5.54 Å and none at 5.67 Å), −59; 5/6 at 4.01 Å, none at 5.54 Å and half at 5.67 Å, −51; 2/3 at 4.01 Å, none at 5.54 Å and all at 5.67 Å, −42; 2/3 at 4.01 Å, none at 5.54 Å and half at 5.67 Å, −39; parallel, 0. With each relaxed and with the full k-points, this state lies 60 meV per Mn below parallel spins. The list leaves out further states, from −36 up.", "Band gap (rev-vdW-DF2): 2.24 eV, indirect, from the zone-boundary point k = (0, 0.5, 0.5) to Γ. The least direct gap is 2.38 eV, at Γ. Here k is in the reciprocal axes of the conventional cell."]}, "run_times": {"this_calculation": ["VASP, rev-vdW-DF2 single point, 22 runs (spin-polarised): from 57 s (20 atoms, 24 k-points, light settings) to 6.0 min (40 atoms, 16 k-points, light settings) on 32 vCPUs, summing to 65 min.", "The learned potential PET-OMat, finite-difference Hessian to precondition DFT's relaxation, 2 runs (20 atoms): 11 to 13 s each on 4 vCPUs (AMD EPYC).", "VASP, rev-vdW-DF2 relaxation, 2 runs (20 atoms, 24 k-points, spin-polarised, 3 steps): 4.6 to 4.9 min each on 32 vCPUs (AMD EPYC).", "VASP, rev-vdW-DF2 single point with band energies (20 atoms, 90 k-points, bands at 111 k-points, spin-polarised): 8.9 min on 32 vCPUs (Intel Xeon).", "Together these used 44 vCPU-hours."]}}